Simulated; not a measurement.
{"formula": "SrBiS2F", "space_group": "P4/nmm", "property": "effective masses", "method": {"name": "r²SCAN+rVV10 without spin–orbit coupling or phonons, as the bare bands' conductivity masses, averaged over each edge's carriers at 300 K", "program": "The DFT code and BoltzTraP2 26.3.1"}, "notes": ["A carrier's mass is the harmonic mean over directions.", "The distance to the next band is the least at one k-point, among the states within 0.1 eV of the edge.", "Spin–orbit coupling on its heavy atoms can change the masses markedly.", "Coordinates of k are in the reciprocal axes of the conventional cell.", "The remaining notes are on the crystal's structure and ground state.", "The ground state's two gaps alone don't show whether spin–orbit coupling has inverted the bands.", "Without spin–orbit coupling, the gap in r²SCAN+rVV10 of a compound of Pb, Bi or Po can be far wider than the real one, as it is in PbTe and Bi₂Te₃.", "With spin–orbit coupling a gap in r²SCAN+rVV10 is usually too narrow, unless the bands are inverted, so it needn't be nearer the real one than the gap without."], "caution": "Some of these results are doubtful; see the notes after them.", "structure": {"origin_choice": 2, "cell": {"a": 4.03, "c": 13.905}, "sites": [["Sr", "2c", 0.25, 0.25, 0.1031], ["Bi", "2c", 0.25, 0.25, 0.6315], ["S", "2c", 0.25, 0.25, 0.3892], ["S", "2c", 0.25, 0.25, 0.81], ["F", "2a", 0.75, 0.25, 0]], "relaxed_in": "r²SCAN+rVV10", "starting_structure": "a measured one from the Crystallography Open Database"}, "values": {"electron_mass_mₑ": 0.2, "electron_masses_by_direction_mₑ": {"in the ab plane": 0.14, "along c": 14}, "electron_density_of_states_mass_mₑ": 1.2, "effective_density_of_conduction_states_at_300_K_per_cm3": 3.2e+19, "conduction_bottom_at": "near k = (0.48, 0, 0)", "distance_to_the_next_conduction_band_eV": 0.0, "hole_mass_mₑ": 0.25, "hole_masses_by_direction_mₑ": {"in the ab plane": 0.17, "along c": 16}, "hole_density_of_states_mass_mₑ": 1.3, "effective_density_of_valence_states_at_300_K_per_cm3": 3.9e+19, "valence_top_at": "near k = (0.48, 0, 0)", "distance_to_the_next_valence_band_eV": 0.0}, "ground_state": {"method": "r²SCAN+rVV10", "program": "dft", "energy_above_hull_meV_per_atom": 0, "magnetic_order": "none"}, "notes_on_the_results": {"on_the_method": {"known_error": "Spin–orbit coupling takes much of this crystal's gap, so these masses can be far off, which our tests don't cover."}}, "run_times": {"this_property": ["r²SCAN+rVV10 single point with band energies, 2 runs (10 atoms, 36 k-points): 7 s (bands at 2 k-points) and 9 s (bands at 40 k-points) on 4 vCPUs (AMD EPYC).", "r²SCAN+rVV10 single point with band energies, 5 runs (10 atoms, 36 k-points): from 9 s (bands at 110 k-points) to 12 s (bands at 320 k-points) on 16 vCPUs, summing to 50 s.", "BoltzTraP2, band interpolation and Boltzmann transport (10 atoms, 4 bands, 622 irreducible k-points): 14 s on 4 vCPUs (Intel Xeon).", "Together these used 15 vCPU-minutes."]}}